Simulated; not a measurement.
{"series": "Core levels after adsorption of H2S and the thiols, RSH, on bare Mo(110)", "what_changes": "the group R", "about": "These values are gathered from the members' own records, and the series may have further members that aren't given here. A pair of members is compared in the methods that have both. The methods disagree on it if two put it in opposite orders, each by more than any stated margin, and it's otherwise too close to tell if one is within that margin. Signs are counted likewise. A percentage is null where the mean size is within the margin. Agreement between methods doesn't show that they're right.", "quantities": [{"quantity": "S 2p3/2 binding energy from the Fermi level, in eV", "methods_and_checks": ["Plane-wave PAW DFT in VASP 6.6.1, as the difference of total energies with and without a core hole, corrected on a surface for the hole's periodic images. Each functional takes the same structure, which r²SCAN+rVV10 in our DFT code relaxed, mostly from a learned potential's proposal. Each element's binding energies are tied to one measured line, so the functionals' agreement on their size shows little, and it's their changes between members that test them. The runs have a frozen core, and on our test molecules r²SCAN's 2p shifts of Al, Si, P and S were on average 6 to 7% larger than all-electron PySCF's, by up to 0.6 eV, and some metals' were off by as large a share or more. A small shift whose initial- and final-state parts nearly cancel can be off by a larger one. A member with unlike atoms of an element gives the sort that its note names. Unless the quantity names an element, that atom can be of another element from one member to the next, as the one that binds comes first. Outside metals each face has its own zero, its vacuum level, so a change of binding energy between faces includes that of their potentials, and spectra wouldn't show it as it stands. Members can differ in their site and coverage, and their own records have the known errors."], "members": [{"member": "H2S", "note": "2p3/2 of S in H2S, bonded to 2 H, and to 2 Mo of the surface", "r²SCAN": 164.24, "RPBE": 164.18, "PBEsol": 164.18}, {"member": "MeSH", "note": "2p3/2 of S in MeSH, bonded to H and C, and to 2 Mo of the surface; its sort is unchecked against measurements", "r²SCAN": 164.13, "RPBE": 164.1, "PBEsol": 164.1}, {"member": "EtSH", "note": "2p3/2 of S in EtSH, bonded to H and C, and to 2 Mo of the surface; its sort is unchecked against measurements", "r²SCAN": 164.02, "RPBE": 164.0, "PBEsol": 164.0}, {"member": "BuSH", "note": "2p3/2 of S in BuSH, bonded to H and C, and to 2 Mo of the surface; its sort is unchecked against measurements", "r²SCAN": 164.0, "RPBE": 163.98, "PBEsol": 163.98}, {"member": "HexSH", "note": "2p3/2 of S in HexSH, bonded to H and C, and to 2 Mo of the surface; its sort is unchecked against measurements", "r²SCAN": 164.06, "RPBE": 164.02, "PBEsol": 164.03}, {"member": "PhSH", "note": "2p3/2 of S in PhSH, bonded to H and C, and to 2 Mo of the surface; its sort is unchecked against measurements", "r²SCAN": 164.13, "RPBE": 164.09, "PBEsol": 164.12}], "agreement": {"margin": 0.1, "all methods": {"on_each_member's_sign": {"agree": 6, "disagree": 0}, "on_each_pair's_order": {"agree": 5, "disagree": 0, "too_close_to_tell": 10}}, "RPBE against r²SCAN": {"on_each_member's_sign": {"agree": 6, "disagree": 0}, "on_each_pair's_order": {"agree": 5, "disagree": 0, "too_close_to_tell": 10}, "mean_difference": -0.035, "mean_absolute_difference_as_percent_of_the_mean_size": 0.0, "mean_absolute_difference_in_changes_between_members_as_percent_of_their_mean_size": 16.9}, "PBEsol against r²SCAN": {"on_each_member's_sign": {"agree": 6, "disagree": 0}, "on_each_pair's_order": {"agree": 6, "disagree": 0, "too_close_to_tell": 9}, "mean_difference": -0.0283, "mean_absolute_difference_as_percent_of_the_mean_size": 0.0, "mean_absolute_difference_in_changes_between_members_as_percent_of_their_mean_size": 18.1}}}, {"quantity": "shift of the named atom's line from the free molecule's, in eV", "methods_and_checks": ["Plane-wave PAW DFT in VASP 6.6.1, as the difference of total energies with and without a core hole, corrected on a surface for the hole's periodic images. Each functional takes the same structure, which r²SCAN+rVV10 in our DFT code relaxed, mostly from a learned potential's proposal. Each element's binding energies are tied to one measured line, so the functionals' agreement on their size shows little, and it's their changes between members that test them. The runs have a frozen core, and on our test molecules r²SCAN's 2p shifts of Al, Si, P and S were on average 6 to 7% larger than all-electron PySCF's, by up to 0.6 eV, and some metals' were off by as large a share or more. A small shift whose initial- and final-state parts nearly cancel can be off by a larger one. A member with unlike atoms of an element gives the sort that its note names. Unless the quantity names an element, that atom can be of another element from one member to the next, as the one that binds comes first. Outside metals each face has its own zero, its vacuum level, so a change of binding energy between faces includes that of their potentials, and spectra wouldn't show it as it stands. Members can differ in their site and coverage, and their own records have the known errors."], "members": [{"member": "H2S", "note": "2p3/2 of S in H2S, bonded to 2 H, and to 2 Mo of the surface; counted from free H2S's S bonded to 2 H", "r²SCAN": -1.33, "RPBE": -1.58, "PBEsol": -1.28}, {"member": "MeSH", "note": "2p3/2 of S in MeSH, bonded to H and C, and to 2 Mo of the surface; counted from free MeSH's S bonded to H and C; its sort is unchecked against measurements", "r²SCAN": -0.69, "RPBE": -0.91, "PBEsol": -0.66}, {"member": "EtSH", "note": "2p3/2 of S in EtSH, bonded to H and C, and to 2 Mo of the surface; counted from free EtSH's S bonded to H and C; its sort is unchecked against measurements", "r²SCAN": -0.51, "RPBE": -0.71, "PBEsol": -0.48}, {"member": "BuSH", "note": "2p3/2 of S in BuSH, bonded to H and C, and to 2 Mo of the surface; counted from free BuSH's S bonded to H and C; its sort is unchecked against measurements", "r²SCAN": -0.41, "RPBE": -0.59, "PBEsol": -0.36}, {"member": "PhSH", "note": "2p3/2 of S in PhSH, bonded to H and C, and to 2 Mo of the surface; counted from free PhSH's S bonded to H and C; its sort is unchecked against measurements", "r²SCAN": -0.64, "RPBE": -0.82, "PBEsol": -0.57}], "agreement": {"margin": 0.1, "all methods": {"on_each_member's_sign": {"agree": 5, "disagree": 0}, "on_each_pair's_order": {"agree": 7, "disagree": 0, "too_close_to_tell": 3}}, "RPBE against r²SCAN": {"on_each_member's_sign": {"agree": 5, "disagree": 0}, "on_each_pair's_order": {"agree": 8, "disagree": 0, "too_close_to_tell": 2}, "mean_difference": -0.206, "mean_absolute_difference_as_percent_of_the_mean_size": 28.8, "mean_absolute_difference_in_changes_between_members_as_percent_of_their_mean_size": 8.9}, "PBEsol against r²SCAN": {"on_each_member's_sign": {"agree": 5, "disagree": 0}, "on_each_pair's_order": {"agree": 7, "disagree": 0, "too_close_to_tell": 3}, "mean_difference": 0.046, "mean_absolute_difference_as_percent_of_the_mean_size": 6.4, "mean_absolute_difference_in_changes_between_members_as_percent_of_their_mean_size": 5.0}}}, {"quantity": "shift from the substrate's own line, of a surface atom that the species has changed, in eV", "methods_and_checks": ["Plane-wave PAW DFT in VASP 6.6.1, as the difference of total energies with and without a core hole, corrected on a surface for the hole's periodic images. Each functional takes the same structure, which r²SCAN+rVV10 in our DFT code relaxed, mostly from a learned potential's proposal. Each element's binding energies are tied to one measured line, so the functionals' agreement on their size shows little, and it's their changes between members that test them. The runs have a frozen core, and on our test molecules r²SCAN's 2p shifts of Al, Si, P and S were on average 6 to 7% larger than all-electron PySCF's, by up to 0.6 eV, and some metals' were off by as large a share or more. A small shift whose initial- and final-state parts nearly cancel can be off by a larger one. A member with unlike atoms of an element gives the sort that its note names. Unless the quantity names an element, that atom can be of another element from one member to the next, as the one that binds comes first. Outside metals each face has its own zero, its vacuum level, so a change of binding energy between faces includes that of their potentials, and spectra wouldn't show it as it stands. Members can differ in their site and coverage, and their own records have the known errors."], "members": [{"member": "H2S", "note": "3d5/2 of surface Mo bonded to 10 Mo, and to S of the species", "r²SCAN": -0.17, "RPBE": -0.19, "PBEsol": -0.19}, {"member": "MeSH", "note": "3d5/2 of surface Mo bonded to 10 Mo, and to S of the species; its sort is unchecked against measurements", "r²SCAN": -0.17, "RPBE": -0.18, "PBEsol": -0.18}, {"member": "EtSH", "note": "3d5/2 of surface Mo bonded to 10 Mo, and to S of the species; its sort is unchecked against measurements", "r²SCAN": -0.17, "RPBE": -0.19, "PBEsol": -0.19}, {"member": "BuSH", "note": "3d5/2 of surface Mo bonded to 10 Mo, and to S of the species; its sort is unchecked against measurements", "r²SCAN": -0.19, "RPBE": -0.21, "PBEsol": -0.21}, {"member": "HexSH", "note": "3d5/2 of surface Mo bonded to 10 Mo, and to S of the species; its sort is unchecked against measurements", "r²SCAN": -0.18, "RPBE": -0.19, "PBEsol": -0.19}, {"member": "PhSH", "note": "3d5/2 of surface Mo bonded to 10 Mo, and to 3 C of the species; its sort is unchecked against measurements", "r²SCAN": -0.21, "RPBE": -0.2, "PBEsol": -0.2}], "agreement": {"margin": 0.1, "all methods": {"on_each_member's_sign": {"agree": 6, "disagree": 0}, "on_each_pair's_order": {"agree": 0, "disagree": 0, "too_close_to_tell": 15}}, "RPBE against r²SCAN": {"on_each_member's_sign": {"agree": 6, "disagree": 0}, "on_each_pair's_order": {"agree": 0, "disagree": 0, "too_close_to_tell": 15}, "mean_difference": -0.0117, "mean_absolute_difference_as_percent_of_the_mean_size": 8.3, "mean_absolute_difference_in_changes_between_members_as_percent_of_their_mean_size": null}, "PBEsol against r²SCAN": {"on_each_member's_sign": {"agree": 6, "disagree": 0}, "on_each_pair's_order": {"agree": 0, "disagree": 0, "too_close_to_tell": 15}, "mean_difference": -0.0117, "mean_absolute_difference_as_percent_of_the_mean_size": 8.3, "mean_absolute_difference_in_changes_between_members_as_percent_of_their_mean_size": null}}}, {"quantity": "C 1s binding energy from the Fermi level, in eV", "methods_and_checks": ["Plane-wave PAW DFT in VASP 6.6.1, as the difference of total energies with and without a core hole, corrected on a surface for the hole's periodic images. Each functional takes the same structure, which r²SCAN+rVV10 in our DFT code relaxed, mostly from a learned potential's proposal. Each element's binding energies are tied to one measured line, so the functionals' agreement on their size shows little, and it's their changes between members that test them. The runs have a frozen core, and on our test molecules r²SCAN's 2p shifts of Al, Si, P and S were on average 6 to 7% larger than all-electron PySCF's, by up to 0.6 eV, and some metals' were off by as large a share or more. A small shift whose initial- and final-state parts nearly cancel can be off by a larger one. A member with unlike atoms of an element gives the sort that its note names. Unless the quantity names an element, that atom can be of another element from one member to the next, as the one that binds comes first. Outside metals each face has its own zero, its vacuum level, so a change of binding energy between faces includes that of their potentials, and spectra wouldn't show it as it stands. Members can differ in their site and coverage, and their own records have the known errors."], "members": [{"member": "MeSH", "note": "1s of C in MeSH, bonded to 3 H and S; its sort is unchecked against measurements", "r²SCAN": 285.09, "RPBE": 285.06, "PBEsol": 285.03}, {"member": "EtSH", "note": "1s of C in EtSH, bonded to 2 H, C and S; its sort is unchecked against measurements", "r²SCAN": 285.17, "RPBE": 285.14, "PBEsol": 285.14}, {"member": "BuSH", "note": "1s of C in BuSH, bonded to 2 H, C and S; its sort is unchecked against measurements", "r²SCAN": 285.11, "RPBE": 285.08, "PBEsol": 285.09}, {"member": "HexSH", "note": "1s of C in HexSH, bonded to 2 H, C and S; its sort is unchecked against measurements", "r²SCAN": 285.18, "RPBE": 285.14, "PBEsol": 285.16}, {"member": "PhSH", "note": "1s of C in PhSH, bonded to H and 2 C, and to 2 Mo of the surface; its sort is unchecked against measurements", "r²SCAN": 284.62, "RPBE": 284.63, "PBEsol": 284.75}], "agreement": {"margin": 0.1, "all methods": {"on_each_member's_sign": {"agree": 5, "disagree": 0}, "on_each_pair's_order": {"agree": 4, "disagree": 0, "too_close_to_tell": 6}}, "RPBE against r²SCAN": {"on_each_member's_sign": {"agree": 5, "disagree": 0}, "on_each_pair's_order": {"agree": 4, "disagree": 0, "too_close_to_tell": 6}, "mean_difference": -0.024, "mean_absolute_difference_as_percent_of_the_mean_size": 0.0, "mean_absolute_difference_in_changes_between_members_as_percent_of_their_mean_size": 8.3}, "PBEsol against r²SCAN": {"on_each_member's_sign": {"agree": 5, "disagree": 0}, "on_each_pair's_order": {"agree": 4, "disagree": 0, "too_close_to_tell": 6}, "mean_difference": 0.0, "mean_absolute_difference_as_percent_of_the_mean_size": 0.0, "mean_absolute_difference_in_changes_between_members_as_percent_of_their_mean_size": 32.5}}}]}